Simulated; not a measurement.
{"formula": "Rb2AgVS4", "space_group": "Fddd", "property": "refractive index and optical absorption", "method": {"name": "r²SCAN+rVV10 by independent particles, moved to HSE06's gap, without excitons, local fields, phonons or spin–orbit coupling", "program": "dft", "known_error": "In our tests on 54 crystals with direct gaps over 1.2 eV, it missed the refractive index measured below the gap by 3% on average, while Abbe numbers were about a quarter too high, and absorption near the edge was often only half the measured."}, "notes": ["The onsets share the error of HSE06's gap. In our tests on nine compounds of Cu with an early transition metal, HSE06 was usually too wide, by 0.3 eV on average, and in two such oxides of Ag it was within 0.25.", "Coordinates of k are in the reciprocal axes of the conventional cell.", "The remaining notes are on the crystal's structure and ground state.", "r²SCAN+rVV10 puts Cu's and Ag's filled d levels too high, so such a compound's gap is typically 0.6 to 1.1 eV too narrow, and can close."], "structure": {"origin_choice": 2, "cell": {"a": 5.784, "b": 13.261, "c": 22.892}, "sites": [["Rb", "16g", 0.125, 0.125, 0.4439], ["Ag", "8a", 0.125, 0.125, 0.125], ["V", "8b", 0.125, 0.125, 0.625], ["S", "32h", 0.0796, 0.2773, 0.9309]], "relaxed_in": "r²SCAN+rVV10", "starting_structure": "a measured one from the Crystallography Open Database"}, "values": {"refractive_index_at_long_wavelengths": 2.23, "electronic_permittivity": 4.96, "refractive_index_at_589_nm": 2.46, "refractive_index_at_589_nm_by_polarisation": {"along a": 2.56, "along b": 2.43, "along c": 2.38}, "birefringence_at_long_wavelengths": 0.152, "birefringence_at_589_nm": 0.186, "abbe_number": null, "onset_of_direct_absorption_at_1_per_μm_eV": 2.51, "onset_above_band_gap_eV": 0.15, "onset_of_direct_absorption_at_10_per_μm_eV": 2.72, "direct_absorption_at_589_nm_per_μm": 0, "efficiency_of_an_ideal_solar_cell_0.5_μm_thick_by_direct_absorption_percent": 11.4}, "ground_state": {"method": "r²SCAN+rVV10", "program": "dft", "energy_above_hull_meV_per_atom": 0, "magnetic_order": "none"}, "notes_on_the_results": {"notes": ["Every transition is moved up by 0.80 eV, which makes the least direct gap 2.48 eV, as in HSE06. The band gap in HSE06 is 2.36 eV, and without phonons nothing is absorbed between the two.", "The transition across r²SCAN+rVV10's least direct gap, at a point near k = (0.49, 0, 0.01), is weak: its Kane energy 2|p|²/m is 0.14 eV, as a mean over polarisations (0.00 along a, 0.42 along b and 0.00 along c). The first transition at that point whose mean Kane energy is 1 eV or more lies 2.89 eV higher.", "Some polarisation reaches 1 per μm at 2.48 eV, and at 2.71 eV all of them do, a spread of 0.23 eV. By axis, it is first reached at 2.71 eV along a, 2.48 eV along b and 2.57 eV along c.", "Up to 9 eV, the mean ε₂, smoothed, has peaks of 3.9 at 3.1 eV, 4.9 at 4.4 eV, 5.5 at 5.5 eV and 3.6 at 6.8 eV.", "The mean index rises by 0.3836 from 656 to 486 nm, for an Abbe number of 3.8, which doesn't count, since the crystal absorbs at or near those wavelengths.", "Sunlight (AM1.5G) offers 8.1 mA/cm² above the band gap of 2.36 eV, of which a film 500 nm thick on a mirror, with no reflection at its front, absorbs 6.0 by direct transitions. With only the radiative loss of a perfect absorber with that gap, a film's efficiency would be 11.4%."]}, "run_times": {"this_property": ["HSE06 single point with band energies (16 atoms, 30 k-points, bands at 4 k-points): 31 s on 16 vCPUs (AMD EPYC).", "r²SCAN+rVV10 single point with independent-particle optics, 2 runs (16 atoms, 48 k-points): 35 s (1 k-point for the optics, 40 empty bands) and 8.5 min (89 empty bands) on 4 vCPUs (AMD EPYC).", "Together these used 45 vCPU-minutes."]}}